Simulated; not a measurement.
{"formula": "Na2ZrF6", "space_group": "P2_1/c", "property": "band gap under pressure", "method": {"name": "r²SCAN, from cells of slightly less and more volume with the shape and atoms relaxed, at 0 K", "program": "dft", "known_error": "In our tests of r²SCAN on nine mostly stiff crystals without moments, the gap's dE/d ln V was on average 1.0 eV from the measured one and its dE/dP 7 meV per GPa, though a soft crystal's error per GPa can be many times that."}, "notes": ["The remaining notes are on the crystal's structure and ground state.", "The gap of a halide in r²SCAN is typically 25 to 35% too narrow, by our tests."], "caution": "Some of these results are doubtful; see the notes after them.", "values": {"gap_slope_with_pressure_meV_per_GPa": 11.7, "gap_slope_with_log_volume_eV": -0.54, "least_direct_gap_slope_with_log_volume_eV": -0.53, "hydrostatic_bulk_modulus_GPa": 45.9}, "structure": {"cell": {"a": 5.542, "b": 5.359, "c": 15.991, "beta": 94.87}, "sites": [["Na", "4e", 0.1733, -0.0075, 0.0922], ["Na", "4e", 0.2536, 0.5292, 0.2518], ["Zr", "4e", 0.3238, 0.0462, 0.4013], ["F", "4e", 0.0656, 0.2142, 0.3186], ["F", "4e", 0.1091, 0.7417, 0.8631], ["F", "4e", 0.1498, 0.2318, 0.9776], ["F", "4e", 0.3712, 0.6775, 0.0128], ["F", "4e", 0.4308, 0.1876, 0.6468], ["F", "4e", 0.4817, 0.7162, 0.6681]], "relaxed_in": "r²SCAN", "starting_structure": "a measured one from the Crystallography Open Database"}, "ground_state": {"method": "r²SCAN", "program": "dft", "energy_above_hull_meV_per_atom": 1, "band_gap_eV": 7.23, "magnetic_order": "none"}, "notes_on_the_results": {"notes": ["With 2% less and more volume (steps of 0.02 in ln V), and the shape and atoms relaxed, the pressure changes by +0.97 and −0.86 GPa, which is a bulk modulus of 45.9 GPa. Each 1% of volume changes a by 0.29%, b by 0.41% and c by 0.33%, and the angles too.", "The r²SCAN gap changes by +9 meV when squeezed and by −12 meV when stretched, so dE/d ln V is −0.54 eV and dE/dP is 11.7 meV per GPa.", "The gap stays direct, so the least direct gap has nearly the same slope.", "A slope of under 1 eV in the volume is within the method's error, so even its sign is unsure."]}, "run_times": {"this_property": ["r²SCAN relaxation in a fixed cell, 7 runs (36 atoms, 100 k-points): from 26 s (3 steps) to 63 s (6 steps) on 16 vCPUs (AMD EPYC), summing to 5.0 min.", "r²SCAN single point with band energies, 3 runs (36 atoms, bands at 48 k-points): from 14 s to 16 s (both of those: 18 k-points) on 16 vCPUs (AMD EPYC), summing to 45 s.", "Together these used 92 vCPU-minutes."]}}